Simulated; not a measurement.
{"formula": "TbErAg2Se4", "space_group": "Cmm2", "property": "point defect", "of": {"defect": "Tb on Ag's site"}, "method": {"name": "HSE06 supercell at one k-point, with the atoms held where r²SCAN left them after a search in PBEsol, and corrected for its size, with the 4f electrons of Tb held in the core, as many as Tb³⁺ has", "program": "VASP 6.6.1, with our DFT code for the band gap and the permittivities, and pydefect 0.10.1 for the correction", "known_error": "This sort of defect wasn't checked systematically, but donors' levels deeper than 0.1 eV were 0.3 eV from measured ones on average, and anion vacancies' 0.5 eV; any level at which the 4f shell of Tb gains or loses an electron is missing, and so is any charge that needs one."}, "notes": ["Charges from +2 to −2 were calculated, in a supercell of 48 atoms whose images lie 9.6 Å apart. There, at one mean-value k-point, away from Γ, VASP relaxed 16 defect structures with PBEsol, and then, with r²SCAN, the best at each charge that the defect held. A relaxation stops, often at its first step in the second functional, once it is predicted to gain under 4 meV more in the first or 8 meV in the second, and that gain is counted. One that runs out of steps may have up to 50 meV left. The size correction (after Kumagai and Oba) uses a static permittivity of 17.3 to 17.9 by axis.", "Only the nearest neighbours are listed, so longer bonds may be left out.", "The remaining notes are on the crystal's structure and ground state.", "Tb and Er are calculated as trivalent, with their 4f electrons held in the core, so those moments and levels are left out. Their PAW files are pslibrary's, regenerated with an added f projector that was set by agreement with VASP.", "r²SCAN puts Cu's and Ag's filled d levels too high, so such a compound's gap is typically 0.6 to 1.1 eV too narrow, and can close."], "caution": "Some of these results are doubtful; see the notes after them.", "structure": {"cell": {"a": 9.553, "b": 9.552, "c": 4.262}, "sites": [["Ag", "4c", 0.25, 0.25, 0], ["Tb", "2a", 0, 0, 0.2108], ["Er", "2b", 0, 0.5, 0.7845], ["Se", "4d", 0.204, 0, 0.7191], ["Se", "4e", 0, 0.3005, 0.2757]], "relaxed_in": "r²SCAN", "starting_structure": "a calculated one from the Open Quantum Materials Database"}, "values": {"host_band_gap_eV": 1.82, "stable_charges": [2, 1, 0], "further_charges_may_be_stable": true, "transition_levels": [{"charges": "+2/+1", "above_valence_band_eV": 1.5, "below_conduction_band_eV": 0.32}, {"charges": "+1/0", "above_valence_band_eV": null, "below_conduction_band_eV": null}]}, "ground_state": {"method": "r²SCAN", "program": "our DFT code", "energy_above_hull_meV_per_atom": 0, "magnetic_order_without_4f_moments": "none"}, "notes_on_the_results": {"notes": ["VASP then ran HSE06 on five of the defect's structures and on the perfect cell, with the atoms held. Those are the states that were stable in r²SCAN or might become so, and the hybrid hasn't tested any other charge. The valence-band top is the perfect cell's highest level, moved by r²SCAN's step from its k-point to the true top, and the gap of 1.8 eV is HSE06's by our DFT code. The 4f electrons of Tb and Er are held in the core, so any band edge, level or trapping that they would bring is left out.", "As the Fermi level rises through the gap, the defect's charge goes from +2 to +1, then 0. (+2/+1) lies 1.50 eV above the valence-band top and 0.32 eV below the conduction-band bottom. (+1/0) isn't settled: at a charge of 0, a further electron may well be held like the one before it, but this method can't show by how much. It isn't known whether the defect can turn negative.", "Counting from the valence-band top, the study from r²SCAN's energies, in the same gap, has (+2/+1) at 1.48 eV; (+1/0) not settled. That study's energy at a charge of +1 isn't plain r²SCAN's, whose self-interaction tends to spread a carrier. The trapped electron's energy is taken from its orbital, as calculated in the same structure without that carrier. Not all of that study's levels are settled.", "At a charge of +2, it has 6 Se at 2.74 to 3.02 Å, where Ag had 4 Se at 2.71 Å, and lies 0.9 Å off the site. At a charge of +1, with one unpaired electron and 42% of the atoms' spin on one Tb, it has 6 Se at 2.77 to 3.05 Å, where Ag had 4 Se at 2.71 Å, and lies 0.9 Å off the site.", "With self-interaction taken out, the study in r²SCAN traps an electron 0.34 eV from the conduction-band bottom, at a charge of +1. Methods can differ by half an eV or more on such a carrier, even on one structure.", "These further numbers aren't settled. By HSE06's own states, at +2, +1, 0 and −1, (+1/0) lies 0.05 eV inside the conduction band."]}, "run_times": {"this_property": ["Our DFT code, r²SCAN single point (8 atoms, 48 k-points): 22 s on 4 vCPUs (Intel Xeon).", "Our DFT code, HSE06 single point with band energies (8 atoms, 105 k-points, bands at 3 k-points): 94 s on 16 vCPUs (AMD EPYC).", "Our DFT code, r²SCAN single point with band energies (8 atoms, 108 k-points, bands at 4 k-points): 29 s on 4 vCPUs (Intel Xeon).", "Our DFT code, r²SCAN DFPT Γ-point phonons, permittivity and Born charges with their ground state (8 atoms, 128 k-points, 1,024-point k-mesh for the field's response in a reduced basis): 8.3 min on 16 vCPUs (Intel Xeon).", "pydefect, finite-size charge corrections, 25 runs: 2 to 3 s each on 4 vCPUs, summing to 52 s.", "Its runs, timed or not, include those on the perfect crystal, and the semilocal search for the defect's structures."]}}